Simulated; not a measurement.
{"formula": "KSnPS4", "space_group": "P2_1/c", "property": "point defect", "of": {"defect": "In on Sn's site"}, "method": {"name": "r²SCAN supercell at one k-point, searched from several starting structures in PBEsol, corrected for its size, and set against HSE06's band edges", "program": "VASP 6.6.1, with our DFT code for the band edges and the permittivity, and pydefect 0.10.1 for the correction", "known_error": "Twenty donors' levels were 0.15 eV from measured ones on average, but the seven deeper than 0.1 eV were 0.4 off and the worst 1.4; formation energies were 0.5 eV off for Schottky and Frenkel pairs, nearly all in halides, and a like calculation of neutral oxygen vacancies was 0.8 eV off."}, "notes": ["Charges from +1 to −1 were calculated, in a supercell of 56 atoms whose images lie 11.1 Å apart. There, at one mean-value k-point, away from Γ, VASP relaxed nine defect structures with PBEsol, and then, with r²SCAN, the best at each charge that the defect held. A relaxation stops, often at its first step in the second functional, once it is predicted to gain under 4 meV more in the first or 8 meV in the second, and that gain is counted. One that runs out of steps may have up to 50 meV left. The size correction (after Kumagai and Oba) uses a static permittivity of 7 to 31 by axis.", "The remaining notes are on the crystal's structure and ground state.", "The gap in r²SCAN is typically 20 to 30% too narrow, by our tests."], "caution": "Some of these results are doubtful; see the notes after them.", "values": {"host_band_gap_eV": 2.56, "stable_charges": [1, -1], "transition_levels": [{"charges": "+1/-1", "above_valence_band_eV": 1.25, "below_conduction_band_eV": 1.31}], "formation_energy_with_fermi_level_at_valence_band_top_eV": {"+1": -0.34, "0": 1.05, "-1": 2.15}, "formation_energy_with_fermi_level_in_mid_gap_eV": 0.87, "growth_for_these_energies": {"favours_the_defect": "most", "chemical_potentials_from_elements_at_0_K_eV": {"In": -1.2, "Sn": -0.46}, "in_equilibrium_with": ["elemental P", "solid K₄P₂S₆ from the Materials Project", "solid K₅In₃(P₂S₆)₃S (structure by analogy)", "solid KInSn₂S₆ from our own calculations"]}, "capture_of_a_carrier": {"charge_before": 0, "captures": "electron", "zero_phonon_line_eV": 1.45, "relaxation_energy_eV": 0.89, "mean_phonon_energy_meV": 24, "huang_rhys_factor": 36.9, "classical_barrier_to_nonradiative_capture_eV": 0.09, "emission_peak_if_radiative_eV": 0.56, "emission_width_at_300_K_eV": 0.52}}, "structure": {"cell": {"a": 6.928, "b": 12.227, "c": 11.417, "beta": 128.96}, "sites": [["K", "4e", 0.1074, 0.1049, 0.3716], ["Sn", "4e", 0.299, 0.6285, 0.6148], ["P", "4e", 0.3437, 0.1621, 0.1336], ["S", "4e", 0.1293, 0.2354, 0.6458], ["S", "4e", 0.127, 0.0833, 0.9276], ["S", "4e", 0.3886, 0.75, 0.8494], ["S", "4e", 0.4911, 0.5466, 0.1963]], "relaxed_in": "r²SCAN", "starting_structure": "a measured one from the Crystallography Open Database"}, "ground_state": {"method": "r²SCAN", "program": "our DFT code", "energy_above_hull_meV_per_atom": 0, "magnetic_order": "none"}, "notes_on_the_results": {"notes": ["Aligned by the mean electrostatic potential, HSE06's valence-band top lies 0.25 eV below r²SCAN's, and its conduction-band bottom 0.19 eV above r²SCAN's, whose gap is 2.12 eV with the supercell's settings. These values leave out spin–orbit coupling, which narrows the ground state's gap by 0.02 eV. Unless it is said below, a deep level stays put while those edges move, so its depth changes by that edge's shift.", "The level (+1/−1) takes more than one electron at once (negative U), and there the charge 0 lies 0.14 eV higher.", "At a charge of −1, it has 7 S at 2.93 to 3.55 Å and 1 P at 3.49 Å, where Sn had 6 S at 2.72 to 3.35 Å and 1 P at 3.46 Å, and lies 0.3 Å off the site. At a charge of +1, it has 6 S at 2.52 to 2.89 Å, where Sn had 5 S at 2.72 to 3.08 Å, and lies 0.6 Å off the site, and 2 S atoms have moved 0.8 to 0.9 Å towards the defect's site.", "At a charge of 0 the defect can capture an electron from the conduction-band bottom, which frees 1.45 eV. The atoms then move, by 7.5 amu^½ Å in mass-weighted distance, and give 0.89 eV to phonons, so the emission peaks at 0.56 eV. Of that relaxation, 0.25 eV is the correction for the cell's size, mostly for the ions' polarisation beyond it. The motion and its forces are only those within the cell. By the forces that set off that motion, the phonons' mean energy is 24 meV, and so the Huang–Rhys factor is 37. That makes the band 0.35 eV wide at half its height in the cold, and 0.52 eV at 300 K. The two states' parabolas cross 0.09 eV up, which is the classical barrier to capture without light. Any error in HSE06's gap passes into these energies. This capture is at the level (0/−1), 1.11 eV above the valence-band top and 1.45 eV below the conduction-band bottom. That isn't among the levels above, since the state at a charge of 0 misses being stable by 0.14 eV where it comes nearest. In that state, with one unpaired electron and 50% of the atoms' spin on one In, it has 5 S at 2.70 to 3.03 Å, where Sn had 5 S at 2.72 to 3.08 Å. Stiff modes rule the phonons' mean energy, so the Huang–Rhys factor is a lower bound. The electron is taken from its band's edge, though by this method it first traps itself in this crystal, by 0.38 eV, which would lower the zero-phonon line by as much. In our tests in GaN, this method's emission peaks were 0.15 to 0.9 eV too low.", "With the Fermi level less than 0.34 eV above the valence-band top, or less than 0.41 eV below the conduction-band bottom, its energy is below zero, so it would form until it had pushed the Fermi level back.", "Only the nearest neighbours are listed, so longer bonds may be left out. HSE06 often makes so wide a gap too narrow, by a few tenths of an eV or, in the widest, by over 2 eV, so levels may lie further from one edge or both than is given, and one just inside the true gap may be missed. The edges' error also passes into the formation energies of charged states, and of those with a shallow or localised carrier.", "The remaining notes are on the crystal's structure and ground state.", "Its volume ends 8% larger than in the measured structure from which it began, which is beyond the usual error."]}, "run_times": {"this_property": ["Our DFT code, r²SCAN single point (28 atoms, 12 k-points): 18 s on 4 vCPUs (Intel Xeon 6975P-C).", "Our DFT code, HSE06 single point with band energies (28 atoms, 12 k-points, bands at 1 k-point): 3.4 min on 32 vCPUs (Intel Xeon).", "Our DFT code, r²SCAN single point with band energies (28 atoms, 45 k-points, bands at 4 k-points): 25 s on 4 vCPUs (AMD EPYC 9R45).", "Our DFT code, r²SCAN DFPT Γ-point phonons, permittivity and Born charges with their ground state (28 atoms, 24 k-points, further k-points of its own for the field's response): 8 s on one H100 GPU.", "Our DFT code, r²SCAN DFPT Γ-point phonons with their ground state (28 atoms, 84 k-points): 4.1 min on 16 vCPUs (AMD EPYC).", "pydefect, finite-size charge corrections, 10 runs: 2 to 3 s each on 4 vCPUs (AMD EPYC), summing to 25 s.", "Its runs, timed or not, include those on the perfect crystal, and any on an element, but not those behind its hull of competing phases."]}}